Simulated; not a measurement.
{"formula": "CaCoRuAs2", "space_group": "I-4m2", "property": "electric field gradients and quadrupole couplings", "method": {"name": "r²SCAN", "program": "dft", "known_error": "In our tests on 74 crystals, 83 quadrupole couplings of various elements lay typically 10% from the measured ones, and within 25% four times in five, though small ones can be far off."}, "notes": ["The gradients are for atoms at rest. Vzz is the tensor's principal value of largest size. A coupling is the size of eQVzz/h, for the isotope's tabulated quadrupole moment Q (Stone, IAEA, INDC(NDS)-0833, 2021).", "The remaining notes are on the crystal's structure and ground state.", "r²SCAN puts the magnetic metals Cr, Fe and Co too low in energy beside many of their compounds, so one that has been made can seem unstable, most of all where that element is among its competing phases."], "caution": "Some of these results are doubtful; see the notes after them.", "values": {"sites": {"Ca": {"Vzz_1e21_V_per_m2": -1.09, "asymmetry": 0.0, "isotope": "43Ca", "quadrupole_coupling_size_MHz": 1.08, "highest_NQR_line_MHz": 0.231}, "Co": {"Vzz_1e21_V_per_m2": -1.09, "asymmetry": 0.0, "isotope": "59Co", "quadrupole_coupling_size_MHz": 11.1, "highest_NQR_line_MHz": 2.38}, "Ru": {"Vzz_1e21_V_per_m2": 1.69, "asymmetry": 0.0, "isotope": "101Ru", "quadrupole_coupling_size_MHz": 18.8, "highest_NQR_line_MHz": 5.64}, "As": {"Vzz_1e21_V_per_m2": -2.75, "asymmetry": 0.42, "Vzz_axis": "at right angles to c", "isotope": "75As", "quadrupole_coupling_size_MHz": 20.7, "highest_NQR_line_MHz": 10.6}}}, "structure": {"cell": {"a": 3.951, "c": 11.321}, "sites": [["Ca", "2a", 0, 0, 0], ["Co", "2c", 0, 0.5, 0.25], ["Ru", "2d", 0, 0.5, 0.75], ["As", "4e", 0, 0, 0.3646]], "relaxed_in": "r²SCAN", "starting_structure": "a calculated one, made by putting other elements into a structure from the Materials Project or the Crystallography Open Database and relaxing it with the learned potential PET-OMat"}, "ground_state": {"method": "r²SCAN", "program": "dft", "energy_above_hull_meV_per_atom": 52, "magnetic_order": "none"}, "notes_on_the_results": {"notes": ["By Löwdin's projections, As's p orbital along the axis of Vzz holds 1.23 electrons, and the two across it 1.23 each on average. These counts move charge from anions to cations, so they compare only between sites with like neighbours, and to about 0.03 electron. In our tests an imbalance of under 0.2 electron followed the gradient poorly.", "At Ca, Co and Ru, a coarser mesh of k-points may change the gradient by up to a quarter, or by 0.04 × 10²¹ V/m² where it is small."]}, "run_times": {"this_property": ["r²SCAN single point with electric field gradients, 2 runs (5 atoms): 31 s (2,048 k-points) and 60 s (4,608 k-points) on 4 vCPUs (AMD EPYC).", "r²SCAN single point (5 atoms, 972 k-points): 28 s on 4 vCPUs (AMD EPYC).", "Together these used 7.9 vCPU-minutes."]}}